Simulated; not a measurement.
{"formula": "Y3Rh2Si2", "space_group": "Pbcm", "property": "relaxed structure and formation energy", "method": {"name": "r²SCAN", "program": "dft", "known_error": "On alloys and other crystals with few anions or none in our tests, it missed measured formation enthalpies by 0.05 eV per atom and volumes by 1.5% on average. Its competing phases and elements may have used one too. Put on one zero, their energies agreed within 0.13 meV per atom in nine of ten, but about one magnetic run in fifty ended in another state."}, "notes": ["A learned potential took the relaxation's first steps, and DFT finished it. No distortion of lower symmetry was looked for, except any that an order of spins or orbitals brings, so the crystal may be unstable against one.", "The hull is built from a list of measured and predicted phases of these elements, in the same method. Most of those were relaxed by a learned potential and then loosely by DFT, which in a few left the potential's cell as it was.", "In our tests the cohesive energies of 22 transition metals missed by 0.4 eV per atom on average, and a compound carries its elements' errors in proportion.", "The states at the Fermi level are averaged over about 0.1 eV.", "A label such as Y1 counts that element's sites, in the structure's order.", "The formation energy is relative to hcp Y (ferromagnetic in r²SCAN, unlike the real metal; the moments lower it by about 40 meV per atom), fcc Rh and diamond Si.", "Our list of phases has no other structure of this formula, so none was compared."], "caution": "Some of these results are doubtful; see the notes after them.", "structure": {"cell": {"a": 5.637, "b": 7.761, "c": 12.999}, "sites": [["Y", "4d", 0.1246, 0.2465, 0.25], ["Y", "8e", 0.3615, 0.6046, 0.1044], ["Rh", "8e", 0.1437, 0.5277, 0.5882], ["Si", "4c", 0.1039, 0.25, 0], ["Si", "4d", 0.3573, 0.8944, 0.25]], "relaxed_in": "r²SCAN", "before_relaxation": {"source": "a calculated one from the Materials Project", "space_group": "Pbcm", "cell": {"a": 5.642, "b": 7.753, "c": 13}, "sites": [["Y", "4d", 0.1242, 0.2468, 0.25], ["Y", "8e", 0.3617, 0.6046, 0.1045], ["Rh", "8e", 0.1435, 0.5281, 0.5882], ["Si", "4c", 0.1047, 0.25, 0], ["Si", "4d", 0.3576, 0.8946, 0.25]]}}, "values": {"formation_energy_eV_per_atom": -1.014, "energy_above_hull_meV_per_atom": 0, "cohesive_energy_eV_per_atom": 5.67, "band_gap_eV": 0.0, "states_at_fermi_level_per_eV_per_atom": 0.49, "unenhanced_sommerfeld_coefficient_mJ_per_K2_per_mol_of_atoms": 1.15, "density_g_per_cm3": 6.18, "volume_Å3_per_atom": 20.31, "magnetic_order": "ferromagnetic", "kind_of_order_is_decided_in_this_method": true, "net_moment_μB_per_formula_unit": 0.62, "dimensions_of_bonding": 3, "is_polar": false, "nearest_neighbours_Å": {"Rh–Si": 2.45, "Y–Rh": 2.85, "Y–Si": 2.94}, "neighbours": {"Y1": "5 Si at 2.95 to 3.25 Å, 4 Rh (2 at 2.99 and 2 at 3.13 Å) and 6 Y (2 at 3.51, 2 at 3.62 and 2 at 3.63 Å)", "Y2": "4 Rh at 2.85 to 3.11 Å, 5 Si at 2.94 to 3.49 Å and 5 Y at 3.51 to 3.63 Å", "Rh": "3 Si (1 at 2.45 and 2 at 2.50 Å), 1 Rh at 2.84 Å and 6 Y at 2.85 to 3.13 Å", "Si1": "4 Rh (2 at 2.45 and 2 at 2.50 Å) and 8 Y at 3.16 to 3.49 Å [distorted icosahedron]", "Si2": "2 Rh at 2.50 Å (115° apart) and 7 Y at 2.94 to 3.14 Å"}, "lowest_mixture_of_other_formulas": [{"formula": "Y4Rh4Si3", "space_group": "C2/c", "share_of_atoms": 0.752, "formation_energy_eV_per_atom": -1.093, "structure_is_by_analogy": true}, {"formula": "Y5Si3", "space_group": "P6_3/mcm", "share_of_atoms": 0.215, "formation_energy_eV_per_atom": -0.784, "structure_is_from": "the Materials Project"}, {"formula": "Y5Rh3", "space_group": "P4/ncc", "share_of_atoms": 0.033, "formation_energy_eV_per_atom": -0.737, "structure_is_by_analogy": true}], "energy_above_that_mixture_meV_per_atom": 0}, "notes_on_the_results": {"notes": ["DFT often gives a metal weak moments that the real one lacks, so this one's may not be real."]}, "run_times": {"relaxation_and_ground_state": ["The learned potential PET-MAD, first guess at the structure, which DFT may not use (28 atoms): 13 s on 4 vCPUs (AMD EPYC).", "r²SCAN single point (28 atoms, 16 k-points, spin-polarised): 58 s on 4 vCPUs (AMD EPYC).", "r²SCAN single point, 14 runs: from 10 s (28 atoms, 60 k-points, light settings) to 81 s (28 atoms, 60 k-points, spin-polarised, light settings) on 16 vCPUs, summing to 8.5 min.", "r²SCAN relaxation, 2 runs (28 atoms, 105 k-points): 34 s (6 steps) and 99 s (spin-polarised, 8 steps) on 16 vCPUs (AMD EPYC).", "r²SCAN single point with band energies (28 atoms, 168 k-points, bands at 107 k-points, spin-polarised): 97 s on 16 vCPUs (AMD EPYC).", "Together these used 3.4 vCPU-hours."]}}